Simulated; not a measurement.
{"formula": "RbScHBP2O9", "space_group": "P-1", "property": "phonon spectrum", "method": {"name": "harmonic phonons by finite displacements in r²SCAN", "program": "The DFT code for the forces and phonopy 4.13 for the interpolation, with our own scripts for the force constants and sums", "known_error": "In our tests of r²SCAN on insulators without moments, the highest optical frequency at Γ, without any longitudinal shift, was typically 1.3% from the measured one (91 crystals) and the entropy at 298 K 1.2% (62), with nine in ten within about 6 and 4%, but one soft polar mode was 30% too low."}, "notes": ["The force constants are from frozen waves at 8 distinct wavevectors, on a superlattice that is at least 10 Å across.", "The LO–TO splitting is from Born charges and ε∞ found by perturbation theory with r²SCAN.", "The optical frequencies at Γ are without the shift of the longitudinal modes.", "The sums over the modes are given whether or not the crystal survives to each temperature, and leave out anharmonicity and thermal expansion.", "An instability between the calculated wavevectors could be missed, as could a weak one to a uniform strain.", "The Debye temperature is that of a Debye spectrum with the same mean frequency, and can lie far from the usual one, which rests on the sound waves.", "The dispersion's lines are in the reciprocal axes of the conventional cell, and run from Γ up to the wave that doubles the primitive cell. A point with * is interpolated, which is least sure for the lowest branches, and can make a real mode imaginary. At ζ = 0 the longitudinal modes have their shift for that direction.", "Wavevectors q are in the reciprocal axes of the conventional cell.", "The remaining notes are on the crystal's structure and ground state.", "The gap in r²SCAN is typically 20 to 30% too narrow, by our tests."], "values": {"has_imaginary_modes": false, "highest_frequency_cm-1": 3712, "optical_frequencies_at_gamma_cm-1": [62, 75, 86, 93, 94, 95, 110, 113, 120, 128, 142, 153, 160, 169, 169, 178, 192, 202, 205, 219, 229, 240, 248, 266, 282, 289, 290, 291, 312, 316, 323, 327, 341, 344, 353, 359, 381, 397, 412, 413, 423, 439, 443, 478, 479, 508, 512, 518, 530, 543, 547, 561, 561, 590, 605, 610, 619, 628, 636, 679, 702, 841, 867, 883, 911, 956, 970, 973, 998, 1012, 1027, 1027, 1042, 1053, 1067, 1076, 1078, 1105, 1108, 1111, 1144, 1164, 1175, 1232, 1244, 3707, 3710], "highest_longitudinal_frequency_at_gamma_cm-1": 3712, "frequencies_at_zone_boundary_cm-1": {"q = (0, 0, 1/2)": [50, 54, 69, 69, 77, 84, 92, 102, 105, 113, 117, 129, 131, 133, 151, 154, 164, 175, 176, 185, 202, 207, 225, 226, 241, 243, 248, 283, 294, 294, 298, 312, 316, 335, 335, 339, 353, 355, 365, 381, 387, 414, 419, 427, 441, 448, 475, 483, 499, 510, 520, 535, 540, 550, 565, 578, 593, 594, 615, 619, 632, 638, 680, 707, 842, 866, 886, 909, 957, 974, 998, 1001, 1012, 1018, 1042, 1046, 1069, 1076, 1083, 1089, 1108, 1109, 1141, 1147, 1163, 1172, 1233, 1281, 3710, 3710], "q = (0, 1/2, 1/2)": [51, 72, 76, 76, 79, 84, 87, 94, 96, 116, 117, 129, 130, 149, 150, 162, 165, 167, 172, 176, 204, 209, 217, 217, 243, 251, 263, 270, 278, 289, 294, 297, 332, 333, 341, 344, 354, 358, 372, 373, 388, 414, 426, 436, 440, 455, 469, 479, 505, 508, 522, 531, 538, 551, 568, 578, 586, 590, 619, 626, 628, 648, 678, 710, 844, 860, 893, 910, 968, 973, 977, 1009, 1016, 1031, 1035, 1048, 1059, 1074, 1077, 1096, 1106, 1108, 1119, 1157, 1171, 1182, 1242, 1254, 3710, 3710], "q = (0, 1/2, 0)": [53, 57, 72, 74, 79, 85, 88, 96, 102, 104, 114, 120, 127, 138, 139, 150, 160, 169, 176, 185, 200, 206, 222, 227, 238, 238, 279, 280, 282, 287, 290, 315, 324, 331, 338, 339, 356, 360, 364, 375, 394, 418, 420, 437, 443, 464, 473, 474, 502, 508, 510, 535, 550, 562, 574, 575, 584, 591, 617, 626, 633, 639, 676, 707, 853, 859, 900, 910, 962, 966, 997, 1002, 1011, 1031, 1037, 1051, 1059, 1076, 1076, 1098, 1105, 1111, 1123, 1155, 1171, 1184, 1237, 1244, 3709, 3710], "q = (1/2, 1/2, 0)": [60, 63, 73, 75, 96, 98, 99, 103, 104, 110, 115, 122, 138, 146, 156, 171, 180, 185, 198, 198, 207, 212, 229, 238, 239, 242, 260, 262, 279, 280, 282, 311, 318, 325, 326, 341, 349, 356, 371, 382, 398, 408, 418, 431, 442, 444, 474, 477, 498, 500, 524, 534, 538, 545, 575, 576, 586, 595, 610, 627, 636, 641, 677, 697, 842, 856, 888, 907, 958, 975, 978, 1003, 1019, 1027, 1029, 1040, 1056, 1061, 1088, 1106, 1113, 1114, 1134, 1140, 1187, 1211, 1229, 1240, 3707, 3710], "q = (1/2, 0, 1/2)": [62, 72, 76, 77, 82, 94, 94, 106, 106, 119, 123, 144, 154, 155, 165, 169, 176, 180, 188, 195, 206, 212, 225, 225, 229, 245, 264, 267, 274, 288, 297, 298, 321, 321, 333, 336, 362, 369, 373, 379, 388, 404, 424, 435, 438, 447, 468, 478, 507, 509, 517, 532, 541, 550, 564, 566, 589, 594, 616, 621, 631, 642, 677, 696, 837, 861, 888, 911, 966, 971, 984, 996, 1011, 1024, 1030, 1044, 1052, 1059, 1081, 1107, 1111, 1111, 1135, 1143, 1188, 1214, 1233, 1244, 3707, 3710], "q = (1/2, 0, 0)": [62, 70, 73, 76, 88, 92, 98, 105, 109, 118, 120, 131, 133, 155, 165, 167, 169, 176, 188, 201, 207, 208, 224, 232, 244, 245, 250, 274, 279, 287, 287, 309, 313, 323, 336, 347, 357, 358, 379, 384, 390, 396, 418, 431, 438, 458, 469, 474, 502, 514, 515, 533, 538, 548, 564, 571, 590, 592, 619, 625, 629, 642, 674, 697, 837, 862, 890, 910, 964, 966, 982, 997, 1011, 1028, 1037, 1038, 1054, 1059, 1085, 1105, 1112, 1112, 1136, 1144, 1182, 1211, 1239, 1240, 3707, 3710], "q = (1/2, 1/2, 1/2)": [64, 67, 72, 76, 80, 95, 99, 109, 110, 121, 133, 137, 141, 141, 168, 174, 179, 180, 194, 197, 208, 216, 230, 231, 240, 248, 257, 265, 268, 275, 290, 296, 324, 326, 327, 335, 350, 359, 377, 383, 396, 408, 416, 429, 440, 449, 468, 477, 503, 505, 511, 536, 548, 563, 566, 574, 588, 590, 610, 623, 632, 640, 679, 698, 841, 853, 888, 909, 961, 979, 982, 999, 1016, 1017, 1035, 1044, 1054, 1060, 1096, 1097, 1113, 1113, 1132, 1142, 1196, 1201, 1229, 1245, 3707, 3710]}, "dispersion_cm-1": {"(ζ, 0, 0)": {"ζ = 0": [0, 0, 0, 62, 75, 85, 93, 94, 95, 110, 117, 120, 128, 142, 153, 160, 169, 169, 178, 192, 202, 206, 219, 229, 240, 248, 266, 289, 291, 291, 297, 312, 323, 324, 338, 344, 353, 359, 368, 390, 398, 412, 417, 423, 440, 443, 479, 485, 509, 512, 518, 537, 543, 547, 561, 566, 593, 605, 610, 619, 629, 636, 679, 702, 845, 867, 883, 911, 956, 973, 980, 998, 1012, 1027, 1029, 1047, 1053, 1071, 1076, 1103, 1105, 1111, 1144, 1162, 1164, 1205, 1232, 1256, 3708, 3710], "ζ = 1/4*": [47, 60, 64, 74, 80, 83, 90, 99, 103, 111, 114, 128, 139, 147, 160, 169, 173, 177, 183, 190, 201, 206, 218, 229, 233, 250, 264, 273, 284, 289, 299, 308, 314, 333, 335, 345, 354, 365, 371, 381, 400, 401, 417, 423, 441, 450, 475, 481, 508, 512, 515, 532, 537, 550, 562, 568, 591, 600, 612, 626, 631, 638, 676, 700, 840, 864, 887, 910, 960, 969, 981, 997, 1012, 1027, 1031, 1045, 1056, 1059, 1091, 1100, 1104, 1112, 1141, 1156, 1170, 1207, 1232, 1251, 3707, 3710], "ζ = 1/2": [62, 70, 73, 76, 88, 92, 98, 105, 109, 118, 120, 131, 133, 155, 165, 167, 169, 176, 188, 201, 207, 208, 224, 232, 244, 245, 250, 274, 279, 287, 287, 309, 313, 323, 336, 347, 357, 358, 379, 384, 390, 396, 418, 431, 438, 458, 469, 474, 502, 514, 515, 533, 538, 548, 564, 571, 590, 592, 619, 625, 629, 642, 674, 697, 837, 862, 890, 910, 964, 966, 982, 997, 1011, 1028, 1037, 1038, 1054, 1059, 1085, 1105, 1112, 1112, 1136, 1144, 1182, 1211, 1239, 1240, 3707, 3710]}, "(0, ζ, 0)": {"ζ = 0": [0, 0, 0, 62, 75, 93, 94, 94, 95, 110, 113, 120, 129, 142, 153, 161, 169, 169, 178, 192, 202, 205, 219, 230, 240, 248, 266, 283, 289, 291, 292, 313, 318, 323, 333, 344, 353, 359, 364, 384, 397, 412, 414, 423, 443, 450, 479, 484, 512, 512, 518, 543, 547, 557, 561, 562, 596, 605, 610, 627, 628, 636, 679, 707, 852, 867, 893, 911, 956, 973, 998, 1003, 1012, 1027, 1037, 1053, 1057, 1076, 1077, 1099, 1105, 1111, 1118, 1164, 1167, 1184, 1232, 1250, 3709, 3710], "ζ = 1/4*": [33, 39, 51, 63, 76, 87, 94, 94, 101, 106, 108, 127, 132, 140, 144, 154, 167, 169, 182, 186, 197, 205, 213, 229, 237, 257, 266, 282, 284, 288, 295, 315, 319, 325, 338, 345, 352, 356, 366, 380, 394, 416, 416, 429, 446, 454, 475, 482, 506, 511, 514, 537, 551, 559, 564, 571, 587, 601, 613, 627, 631, 637, 677, 707, 852, 863, 897, 910, 958, 970, 997, 1002, 1012, 1029, 1037, 1052, 1059, 1075, 1077, 1098, 1106, 1110, 1121, 1158, 1171, 1184, 1234, 1248, 3709, 3710], "ζ = 1/2": [53, 57, 72, 74, 79, 85, 88, 96, 102, 104, 114, 120, 127, 138, 139, 150, 160, 169, 176, 185, 200, 206, 222, 227, 238, 238, 279, 280, 282, 287, 290, 315, 324, 331, 338, 339, 356, 360, 364, 375, 394, 418, 420, 437, 443, 464, 473, 474, 502, 508, 510, 535, 550, 562, 574, 575, 584, 591, 617, 626, 633, 639, 676, 707, 853, 859, 900, 910, 962, 966, 997, 1002, 1011, 1031, 1037, 1051, 1059, 1076, 1076, 1098, 1105, 1111, 1123, 1155, 1171, 1184, 1237, 1244, 3709, 3710]}, "(0, 0, ζ)": {"ζ = 0": [0, 0, 0, 62, 75, 86, 94, 95, 98, 110, 113, 120, 128, 142, 153, 161, 169, 169, 178, 193, 202, 206, 219, 231, 240, 249, 266, 284, 289, 291, 295, 312, 323, 324, 336, 344, 353, 357, 359, 382, 398, 412, 423, 426, 440, 443, 479, 479, 511, 512, 518, 530, 543, 547, 561, 568, 605, 606, 610, 620, 628, 636, 679, 702, 844, 867, 883, 911, 956, 971, 998, 1000, 1012, 1027, 1042, 1053, 1060, 1076, 1078, 1105, 1106, 1111, 1131, 1146, 1164, 1175, 1232, 1281, 3709, 3710], "ζ = 1/4*": [32, 34, 56, 70, 76, 84, 90, 95, 104, 110, 113, 122, 135, 141, 152, 157, 165, 171, 174, 188, 203, 207, 215, 234, 242, 249, 259, 281, 287, 293, 298, 312, 320, 329, 336, 342, 353, 357, 362, 381, 391, 415, 419, 428, 441, 444, 476, 482, 506, 510, 518, 532, 543, 548, 563, 573, 596, 602, 613, 620, 630, 637, 679, 705, 842, 867, 884, 910, 956, 973, 998, 1001, 1012, 1022, 1042, 1049, 1066, 1076, 1079, 1098, 1107, 1110, 1137, 1145, 1164, 1174, 1232, 1281, 3710, 3710], "ζ = 1/2": [50, 54, 69, 69, 77, 84, 92, 102, 105, 113, 117, 129, 131, 133, 151, 154, 164, 175, 176, 185, 202, 207, 225, 226, 241, 243, 248, 283, 294, 294, 298, 312, 316, 335, 335, 339, 353, 355, 365, 381, 387, 414, 419, 427, 441, 448, 475, 483, 499, 510, 520, 535, 540, 550, 565, 578, 593, 594, 615, 619, 632, 638, 680, 707, 842, 866, 886, 909, 957, 974, 998, 1001, 1012, 1018, 1042, 1046, 1069, 1076, 1083, 1089, 1108, 1109, 1141, 1147, 1163, 1172, 1233, 1281, 3710, 3710]}}, "density_of_states": {"bin_width_cm-1": 200, "percent_of_modes": [22, 23, 19, 7, 8, 16, 3, 0, 0, 0, 0, 0, 0, 0, 0, 0, 0, 0, 2]}, "mean_frequency_cm-1": 597, "mean_frequency_by_element_cm-1": {"Rb": 88, "Sc": 290, "H": 1666, "B": 843, "P": 653, "O": 529}, "debye_temperature_of_the_mean_frequency_K": 1145, "widest_gap_cm-1": 2424, "branch_groups": [{"branches": 62, "range_cm-1": [0, 650], "kinetic_energy_percent": {"O": 64, "P": 11}}, {"branches": 1, "range_cm-1": [674, 680], "kinetic_energy_percent": {"O": 79, "P": 14}}, {"branches": 1, "range_cm-1": [696, 710], "kinetic_energy_percent": {"O": 72, "P": 25}}, {"branches": 2, "range_cm-1": [837, 868], "kinetic_energy_percent": {"B": 50, "O": 41}}, {"branches": 1, "range_cm-1": [883, 900], "kinetic_energy_percent": {"B": 47, "O": 37, "P": 10}}, {"branches": 1, "range_cm-1": [907, 911], "kinetic_energy_percent": {"B": 54, "O": 26, "P": 10}}, {"branches": 20, "range_cm-1": [956, 1283], "kinetic_energy_percent": {"O": 57, "P": 22, "B": 13}}, {"branches": 2, "range_cm-1": [3707, 3712], "kinetic_energy_percent": {"H": 94}}], "zero_point_energy_meV_per_atom": 111.0, "vibrational_free_energy_meV_per_atom": {"50 K": 111, "100 K": 109, "200 K": 102, "298 K": 89, "600 K": 19, "1000 K": -122}, "vibrational_entropy_J_per_K_mol_atoms": {"50 K": 1.2, "100 K": 4.1, "200 K": 10.2, "298 K": 15.5, "600 K": 28.1, "1000 K": 39.3}, "isochoric_heat_capacity_J_per_K_mol_atoms": {"50 K": 2.6, "100 K": 6.1, "200 K": 11.5, "298 K": 15.1, "600 K": 20.6, "1000 K": 22.9}, "isochoric_specific_heat_at_298_K_J_per_g_K": 0.652, "mean_on_site_force_constant_N_per_m": {"Rb": 44, "Sc": 272, "H": 284, "B": 507, "P": 1036, "O": 392}, "rms_displacement_along_one_axis_at_298_K_Å": {"Rb": 0.118, "Sc": 0.076, "H": 0.209, "B": 0.083, "P": 0.073, "O": 0.099}, "rms_displacement_along_one_axis_at_0_K_Å": {"Rb": 0.049, "Sc": 0.041, "H": 0.157, "B": 0.052, "P": 0.04, "O": 0.059}, "rms_displacement_by_axis_at_298_K_Å": {"Rb": {"a": 0.102, "b": 0.126, "c": 0.125}, "Sc": {"a": 0.072, "b": 0.078, "c": 0.078}, "H": {"a": 0.234, "b": 0.24, "c": 0.157}, "B": {"a": 0.09, "b": 0.082, "c": 0.079}, "P": {"a": 0.071, "b": 0.073, "c": 0.078}, "O": {"a": 0.097, "b": 0.1, "c": 0.101}}}, "structure": {"cell": {"a": 5.34, "b": 8.437, "c": 8.39, "alpha": 87.62, "beta": 80.13, "gamma": 86.71}, "sites": [["Rb", "2i", 0.2231, 0.324, 0.1215], ["Sc", "2i", 0.2178, 0.8072, 0.2005], ["H", "2i", 0.0928, 0.8713, 0.5213], ["B", "2i", 0.3862, 0.7248, 0.5633], ["P", "2i", 0.2883, 0.9403, 0.8049], ["P", "2i", 0.3103, 0.4187, 0.6969], ["O", "2i", 0.042, 0.9987, 0.7445], ["O", "2i", 0.0664, 0.3556, 0.7912], ["O", "2i", 0.2151, 0.799, 0.4589], ["O", "2i", 0.2241, 0.8289, 0.954], ["O", "2i", 0.2486, 0.5982, 0.6649], ["O", "2i", 0.3777, 0.338, 0.531], ["O", "2i", 0.4488, 0.0733, 0.8381], ["O", "2i", 0.458, 0.8415, 0.6686], ["O", "2i", 0.468, 0.6029, 0.2101]], "relaxed_in": "r²SCAN", "starting_structure": "a measured one from the Crystallography Open Database"}, "ground_state": {"method": "r²SCAN", "program": "dft", "energy_above_hull_meV_per_atom": 0, "magnetic_order": "none"}, "notes_on_the_results": {"notes": ["The zone's boundary is listed only where a wave doubles the cell. The softest mode there has 39% of its kinetic energy on O, 32% on Rb and 17% on P, and moves the atoms mostly along b."]}, "run_times": {"this_property": ["r²SCAN single point, 415 runs: from 6 s (30 atoms, 32 k-points) to 42 s (60 atoms, 16 k-points) on 16 vCPUs, summing to 2.5 h.", "r²SCAN DFPT permittivity and Born charges with their ground state (30 atoms, 32 k-points, further k-points of its own for the field's response): 20 s on 16 vCPUs (AMD EPYC).", "phonopy, phonon spectrum and thermal properties from given force constants (30 atoms): 13 s on 4 vCPUs (AMD EPYC).", "phonopy, phonon density of states from given force constants (30 atoms): 5 s on 4 vCPUs (AMD EPYC).", "phonopy, phonon dispersion from given force constants (30 atoms): 2 s on 4 vCPUs (AMD EPYC).", "Together these used 40 vCPU-hours."]}}